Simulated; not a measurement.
{"formula": "Cs2Hg3S4", "space_group": "Ibam", "property": "an insulator's band gap by Slater's half-occupation idea, a semilocal stand-in for GW", "method": {"name": "the DFT-1/2 method, starting from the crystal as relaxed in r²SCAN+rVV10", "program": "VASP 6.6.1; Quantum ESPRESSO 7.5 for the free atoms' tabulated potentials", "run_in": "PBEsol-1/2", "in_general": "Ferreira, Marques and Teles's method (2008) adds to PBEsol the change in an atom's potential on losing half an electron, cut off to give the widest gap. It is self-consistent, without spin–orbit coupling. Against Tran and Blaha's measured gaps (2017), ours average 0.3 eV too wide for 32 semiconductors (at worst 1.0), and too narrow for five wide-gap oxides (0.5), seven wide-gap halides (1.0), and copper(I) oxide and halides (0.9). Quantum ESPRESSO's atomic code gives that change in the potential, and VASP the levels. Our own scripts trim the change, add it to the PAW data, choose the shells and radii, and find the band edges.", "caveats": ["Its base functional and its rule for d shells were kept here partly because the alternatives overshot measured gaps further, and this crystal may have been among those compared."]}, "caution": "Some of these results are doubtful; see the notes after them.", "structure": {"cell": {"a": 6.252, "b": 11.627, "c": 14.379}, "sites": [["Cs", "8j", 0.2407, 0.3799, 0], ["Hg", "4a", 0, 0, 0.25], ["Hg", "8g", 0, 0.3431, 0.25], ["S", "16k", 0.2215, 0.1326, 0.1414]], "relaxed_in": "r²SCAN+rVV10", "starting_structure": "a measured one from the Crystallography Open Database"}, "values": {"band_gap_in_PBEsol-1/2_in_eV": 2.8, "excess_of_the_least_direct_gap_over_the_band_gap_in_PBEsol-1/2_in_eV": 0.04}, "notes_on_the_results": {"notes": ["Band gap in PBEsol-1/2, by VASP, on the structure that r²SCAN+rVV10 gave: 2.80 eV, indirect, from a point near k = (0.29, 0, 0) to Γ. At their nearest, the two edges' k-points lie 0.30 Å⁻¹ apart. The least direct gap is 2.84 eV, at Γ. Here k is in the reciprocal axes of the conventional cell.", "In plain PBEsol, the valence top's projection on the atoms' orbitals is 79% S p and 14% Hg d. Half an electron was taken from S 3p.", "The radius was scanned on a coarser k-mesh, where plain PBEsol gives a gap of 1.78 eV. With S 3p's potential cut off at 1.57, 1.83 and 2.14 Å, the gap is 2.56, 2.79 and 2.77 eV, so 1.96 Å was taken, at the peak of a curve through those.", "With the correction, Hg 5d holds 22% of the top on that mesh, short of the quarter from which a shell is corrected. Correcting it too would give 2.97 eV there, in place of 2.81. That threshold is only a convention, and a like crystal may fall on its other side.", "With the correction, the projection is 72% S p and 21% Hg d at the valence top, and 29% S p, 26% Hg s, 22% S s, 11% Cs s and 11% Hg d at the conduction bottom.", "Band gap in r²SCAN+rVV10 itself, by our DFT code in the ground state: 2.26 eV, direct, at Γ."]}, "run_times": {"this_calculation": ["VASP, PBEsol-1/2 ground state and band-edge search, with the coarser runs that choose the correction (18 atoms, 24 k-points): 16 min on 16 vCPUs (AMD EPYC)."]}}